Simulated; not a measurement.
{"formula": "Li2Sn5", "space_group": "P4/mbm", "property": "Bader charges", "method": {"name": "r²SCAN, with Bader's analysis of the density", "program": "our DFT code", "known_error": "In our tests on over 100 crystals, our DFT code's and VASP's mean charges of an element differed by 0.01 e in the median, and by about 0.3 e at most, in perchlorates, where our DFT code's match a calculation with all the electrons."}, "notes": ["Sites are numbered by element in the order of the structure's list, and are given only where an element's atoms differ by 0.05 e or more.", "A Bader charge is not an oxidation state: in a salt it's usually smaller, and in an alloy it also counts how the atoms share the space.", "Our own script averages the atoms' charges, and gives any maximum of the density on a bond between two like atoms of a non-metal or metalloid to those atoms.", "Electrons between the atoms, as in an electride, count as an atom's unless the density has a maximum there.", "The values leave out spin–orbit coupling.", "The remaining notes are on the crystal's structure and ground state.", "r²SCAN puts grey tin, the reference for Sn, about 0.1 eV per atom too far below white tin, the metal (against the real difference in Mehl et al., arXiv:2010.07168). So a metal's formation energy can be about 0.1 eV too high for each Sn atom, as our fit to measured intermetallics also finds, with a wide scatter. That changes its energy above the hull only where elemental Sn is a competing phase."], "values": {"mean_charges_e": {"Li": 0.87, "Sn": -0.35}, "charges_of_unlike_sites_e": {"Sn1": -0.49, "Sn2": -0.31}, "mean_basin_volumes_Å3": {"Li": 3.9, "Sn": 31.3}}, "structure": {"cell": {"a": 10.269, "c": 3.115}, "sites": [["Li", "4g", 0.1749, 0.6749, 0], ["Sn", "2c", 0, 0.5, 0.5], ["Sn", "8j", 0.0687, 0.205, 0.5]], "relaxed_in": "r²SCAN", "starting_structure": "a measured one from the Crystallography Open Database"}, "ground_state": {"method": "r²SCAN", "program": "our DFT code", "energy_above_hull_meV_per_atom": 37, "magnetic_order": "none"}, "run_times": {"this_property": ["Our DFT code, r²SCAN single point with Bader charges (14 atoms, 256 k-points): 31 s on 4 vCPUs (AMD EPYC)."]}}